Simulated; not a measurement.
{"formula": "HfZrO4", "space_group": "P-1", "property": "Bader charges", "method": {"name": "r²SCAN, with Bader's analysis of the density", "program": "our DFT code", "known_error": "In our tests on over 100 crystals, our DFT code's and VASP's mean charges of an element differed by 0.01 e in the median, and by about 0.3 e at most, in perchlorates, where our DFT code's match a calculation with all the electrons."}, "notes": ["Sites are numbered by element in the order of the structure's list, and are given only where an element's atoms differ by 0.05 e or more.", "A Bader charge is not an oxidation state: in a salt it's usually smaller, and in an alloy it also counts how the atoms share the space.", "Our own script averages the atoms' charges, and gives any maximum of the density on a bond between two like atoms of a non-metal or metalloid to those atoms.", "The values leave out spin–orbit coupling.", "The remaining notes are on the crystal's structure and ground state.", "The gap in r²SCAN is typically 20 to 30% too narrow, by our tests."], "values": {"mean_charges_e": {"Hf": 2.73, "Zr": 2.69, "O": -1.35}, "charges_of_unlike_sites_e": {"O1": -1.38, "O2": -1.38, "O3": -1.33, "O4": -1.33}, "mean_basin_volumes_Å3": {"Hf": 9.8, "Zr": 9.9, "O": 12.6}}, "structure": {"cell": {"a": 5.134, "b": 5.204, "c": 5.313, "alpha": 89.89, "beta": 80.57, "gamma": 89.85}, "sites": [["Hf", "2i", 0.223, 0.4588, 0.2084], ["Zr", "2i", 0.2246, 0.0427, 0.7095], ["O", "2i", 0.0505, 0.7553, 0.9783], ["O", "2i", 0.052, 0.7404, 0.4781], ["O", "2i", 0.429, 0.1673, 0.3436], ["O", "2i", 0.4319, 0.3343, 0.8448]], "relaxed_in": "r²SCAN", "starting_structure": "an ordered model of a disordered alloy, made by putting other elements into a structure from the Materials Project or the Crystallography Open Database and relaxing it with the learned potential PET-OMat"}, "ground_state": {"method": "r²SCAN", "program": "our DFT code", "energy_above_hull_meV_per_atom": 0, "magnetic_order": "none"}, "run_times": {"this_property": ["Our DFT code, r²SCAN single point with Bader charges (12 atoms, 280 k-points): 12 s on 16 vCPUs (AMD EPYC)."]}}